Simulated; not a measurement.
{"formula": "Y6Au5Zn", "space_group": "Cmmm", "property": "orbital make-up of the electronic states", "method": {"name": "r²SCAN, with Löwdin's projections of the states", "program": "our DFT code", "known_error": "In our tests on 61 crystals, our DFT code and VASP agreed within 0.05 eV on a centre and 1 point on a share nine times in ten, but another choice of orbitals often changes a share by 10 to 60% of itself, and typically moves a centre by 0.1 eV, or by 0.3 for an early metal's d and 0.7 for a metal's p."}, "notes": ["Our DFT code projects the states on free atoms' orbitals, made orthogonal by Löwdin's method, and our own script averages over energy, so counts and shares are approximate.", "A shell's centre is the mean energy of the middle 80% of its filled states, over all its element's atoms, and its marks are the means around their 10% and 90% points. Its count includes its share of the bonds, so a formally empty shell has one too.", "In our tests against measurement (in arXiv:1505.05245 and arXiv:2007.11150), r²SCAN put the d states of Zn and Cd 1.6 to 3.2 eV too high.", "Energies are from the Fermi level, and states are counted down to −12 eV, or −17 for Y 4d and Zn 3d. A shell may have gaps between its marks, so its centre is a mean and needn't be a level. Weight in a distant band can pull a mark far out, and the centre too.", "Densities of states are of both spins, and are converged to about 5%, except beside narrow peaks and in dips. Those at the Fermi level are averaged over about 0.1 eV, so beside a steep edge they take in its tail.", "The rest of the states lies in shells that aren't named, such as most elements' outer s, or in no orbital, as between the atoms. Most metals' empty p shells aren't projected on, so their neighbours' counts and shares take in part of that weight.", "The d shell of Y is wide enough to take in part of the neighbours' states, so its weight in the filled states and at the Fermi level can be too high.", "These states are calculated without spin–orbit coupling, which would split Au 5d."], "values": {"filled_shells": {"Y 4d": {"electrons_per_atom": 2.2, "centre_eV": -2.48, "lower_mark_eV": -5.6, "upper_mark_eV": -0.3}, "Au 5d": {"electrons_per_atom": 9.6, "centre_eV": -5.08, "lower_mark_eV": -5.6, "upper_mark_eV": -4.3}, "Zn 3d": {"electrons_per_atom": 9.9, "centre_eV": -7.29, "lower_mark_eV": -7.3, "upper_mark_eV": -7.3}}, "states_at_the_fermi_level_per_eV_per_atom": 0.51, "mean_states_per_eV_per_atom_in_ranges_from_the_fermi_level": {"−1.5 to 0 eV": 0.58, "−0.3 to 0 eV": 0.54, "0 to 0.3 eV": 0.55, "0 to 1.5 eV": 0.77}, "shares_at_the_fermi_level_percent": {"Y 4d": 63, "Au 5d": 6, "the rest": 31}, "states_at_the_fermi_level_per_eV_per_atom_of_its_element": {"Y 4d": 0.65, "Au 5d": 0.069, "Zn 3d": 0.01}}, "structure": {"cell": {"a": 5.053, "b": 15.28, "c": 7.149}, "sites": [["Y", "4k", 0, 0, 0.2457], ["Y", "8n", 0, 0.3324, 0.2512], ["Au", "2b", 0.5, 0, 0], ["Au", "4i", 0, 0.1703, 0], ["Au", "4j", 0, 0.1541, 0.5], ["Zn", "2c", 0.5, 0, 0.5]], "relaxed_in": "r²SCAN", "starting_structure": "a calculated one from the Alexandria database"}, "ground_state": {"method": "r²SCAN", "program": "our DFT code", "energy_above_hull_meV_per_atom": 30, "magnetic_order": "none"}, "notes_on_the_results": {"notes": ["Within 1.5 eV of the Fermi level the density of states, per eV and atom and averaged over about 0.1 eV, is highest (1.32) at +0.85 eV. It stays above half of that from +0.38 to +1.03 eV. Within 1.5 eV of the Fermi level it is lowest (0.27) at +1.15 eV."]}, "run_times": {"this_property": ["Our DFT code, r²SCAN single point with density of states (12 atoms, 320 k-points, 1,764-point k-mesh for the density of states): 63 s on 16 vCPUs (AMD EPYC)."]}}